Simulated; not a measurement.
{"formula": "Ti5AuAl2", "space_group": "I4/mmm", "property": "plasma frequency and Fermi velocity", "method": {"name": "r²SCAN", "program": "The DFT code and BoltzTraP2 26.3.1", "known_error": "In our tests on 28 metals, its plasma frequencies missed the measured ones by 13% in the median and were mostly too high, most of all in the magnets Fe and FeSn, at 1.7 and 2.6 times the measured."}, "notes": ["BoltzTraP2 interpolated the bands from 207 irreducible k-points. The sums over the Fermi surface are at 300 K, without spin–orbit coupling. The plasma frequency is Drude's, unscreened. All electrons are taken to have one mean free path λ, which isn't calculated. Correlations that make electrons heavier are left out.", "These are the figures of the magnetic order that is given, and can change much with that order.", "The remaining notes are on the crystal's structure and ground state.", "r²SCAN can give a metal moments that are too large, or that the real one lacks, and can choose the wrong order."], "caution": "The crystal's structure or ground state is in some doubt; see the notes after the results.", "structure": {"cell": {"a": 4.004, "c": 16.534}, "sites": [["Ti", "2a", 0, 0, 0], ["Ti", "8g", 0, 0.5, 0.128], ["Au", "2b", 0, 0, 0.5], ["Al", "4e", 0, 0, 0.2497]], "relaxed_in": "r²SCAN", "starting_structure": "a calculated one from the Alexandria database"}, "values": {"plasma_frequency_eV": 2.79, "rms_fermi_velocity_1e5_m_per_s": 2.77, "resistivity_times_mean_free_path_1e-16_ohm_m2": 18.9, "lowest_plasma_frequency_eV": 1.28, "highest_plasma_frequency_eV": 3.3, "resistivity_times_mean_free_path_along_best_axis_1e-16_ohm_m2": 13.8, "resistivity_times_mean_free_path_along_worst_axis_1e-16_ohm_m2": 69.3}, "ground_state": {"method": "r²SCAN", "program": "dft", "energy_above_hull_meV_per_atom": 65, "magnetic_order": "antiferromagnetic", "kind_of_order_is_decided_in_this_method": false}, "notes_on_the_results": {"notes": ["The plasma frequency is 3.30 eV in the ab plane and 1.28 along c, with a root mean square of 2.79. On their own k-mesh, these sums have 0.64 states per eV and atom at the Fermi level.", "The resistivity times λ is 13.8 × 10⁻¹⁶ Ω m² in the ab plane and 69.3 along c, with a harmonic mean of 18.9.", "The remaining notes are on the crystal's structure and ground state.", "The magnetic order is undecided, since the lowest states are too close to rank with confidence."]}, "run_times": {"this_property": ["r²SCAN single point with band energies, 5 runs (16 atoms, 392 k-points, spin-polarised): from 25 s (bands at 40 k-points) to 84 s (bands at 320 k-points) on 16 vCPUs (AMD EPYC), summing to 4.2 min.", "BoltzTraP2, band interpolation and Boltzmann transport, 3 runs (16 atoms): from 5 s (24 bands, 40 irreducible k-points) to 6 s (26 bands, 207 irreducible k-points) on 4 vCPUs (Intel Xeon), summing to 16 s.", "Together these used 68 vCPU-minutes."]}}